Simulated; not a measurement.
{"formula": "Bi2ZrO5", "space_group": "Pnma", "property": "band gap under pressure", "method": {"name": "r²SCAN, from cells of slightly less and more volume with the shape and atoms relaxed, at 0 K", "program": "dft", "known_error": "In our tests of r²SCAN on nine mostly stiff crystals without moments, the gap's dE/d ln V was on average 1.0 eV from the measured one and its dE/dP 7 meV per GPa, though a soft crystal's error per GPa can be many times that."}, "notes": ["The slopes leave out spin–orbit coupling, which can change them.", "The remaining notes are on the crystal's structure and ground state.", "The gap in r²SCAN is typically 20 to 30% too narrow, by our tests.", "With spin–orbit coupling a gap in r²SCAN is usually too narrow, so it needn't be nearer the real one than the gap without."], "caution": "Some of these results are doubtful; see the notes after them.", "structure": {"cell": {"a": 9.943, "b": 6.845, "c": 6.28}, "sites": [["Bi", "8d", 0.1731, 0.0003, 0.0208], ["Zr", "4c", 0.4978, 0.25, 0.9387], ["O", "4c", 0.2069, 0.25, 0.6632], ["O", "4c", 0.314, 0.25, 0.1345], ["O", "4c", 0.4917, 0.25, 0.587], ["O", "8d", 0.0843, 0.0308, 0.3464]], "relaxed_in": "r²SCAN", "starting_structure": "a calculated one from the Alexandria database"}, "values": {"gap_slope_with_pressure_meV_per_GPa": -29.7, "gap_slope_with_log_volume_eV": 3.01, "least_direct_gap_slope_with_log_volume_eV": 3.01, "hydrostatic_bulk_modulus_GPa": 101}, "ground_state": {"method": "r²SCAN", "program": "dft", "energy_above_hull_meV_per_atom": 53, "band_gap_eV": 1.9, "band_gap_with_spin_orbit_eV": 1.52, "magnetic_order": "none"}, "notes_on_the_results": {"notes": ["With 2% less and more volume (steps of 0.02 in ln V), and the shape and atoms relaxed, the pressure changes by +2.22 and −1.83 GPa, which is a bulk modulus of 101 GPa. Each 1% of volume changes a by 0.25%, b by 0.21% and c by 0.54%.", "The r²SCAN gap changes by −61 meV when squeezed and by +59 meV when stretched, so dE/d ln V is 3.01 eV and dE/dP is −29.7 meV per GPa.", "The gap stays direct, so the least direct gap has nearly the same slope.", "A small strain leads to a lower energy, so the structure may be unstable, and these results are for it with its symmetry kept.", "The remaining notes are on the crystal's structure and ground state.", "The ground state's band edges weren't searched for again with spin–orbit coupling, so its gap with that may be too wide."]}, "run_times": {"this_property": ["r²SCAN relaxation in a fixed cell, 6 runs (32 atoms, 90 k-points): from 34 s (4 steps) to 59 s (7 steps) on 16 vCPUs (AMD EPYC), summing to 4.3 min.", "r²SCAN single point with band energies, 3 runs (32 atoms, 24 k-points): from 13 s (bands at 28 k-points) to 19 s (bands at 52 k-points) on 16 vCPUs (AMD EPYC), summing to 46 s.", "Together these used 82 vCPU-minutes."]}}